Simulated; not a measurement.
{"material": "amorphous SiO₂/largely crystalline HfO₂ with an oxide layer of 50% Po and 50% Ti", "family": "dipole layers between amorphous silica and largely crystalline hafnia", "design": {"dopant": "Po", "codopant": "Ti", "share": 50}, "added_cations_1e14_per_cm2": {"Po": 3.63, "Ti": 3.63}, "method": "Learned potentials made this structure. NEP89 quenched the two films, and PET-MAD relaxed them, and then, with every mass set to 25 u, melted the middle of the stack at 5000 K, held it at 3200 K for 4.5 ps, cooled it to 1400 K in 9 ps and then to 100 K, and relaxed it. r²SCAN at 500 eV (PAW, Γ point, dipole correction) then relaxed it for up to 12 steps, towards 0.12 eV/Å. Atoms tagged 0 stayed where the potentials put them, and those tagged 2 moved as one body. The undoped stacks' and crystalline oxides' values were calculated beforehand in the DFT code, with the same PAW files. A threshold shift is the vacuum step of a blank, which is the same stack with a layer of HfO₂, less this stack's.", "check_against_measurements": "This method missed its check: for six elements, differences between mean shifts were 0.32 V off, where 0.25 was allowed and predicting no change gives 0.44. That supports a large change's direction, and not its size. The other quantities are unchecked. No measured shift was compared for Po. Measured with Ti alone, in other stacks: about +0.25 V for 1 nm of its oxide (Maeng et al., Applied Physics Letters 96, 082905, 2010).", "limits": "There is no silicon channel, gate metal or fixed charge, and the layer was put at the interface by hand. The potentials have no explicit long-range electrostatics. PET-MAD's energies favour large dipoles more than r²SCAN's do, so it probably exaggerates differences between layers. The slab's free faces can set its gap. The melt's height is fixed by an assumed volume for each oxide, which the added thickness mostly repeats.", "note": "This is one small glass. Its step scatters from glass to glass by 0.6 to 1.2 V, depending on the layer, so only the mean of many is a prediction. A state's shares are as the DFT code divides it among the atoms, and another division would give other shares.", "zero_of_the_shifts": "The blank only adds HfO₂ to HfO₂, which should shift nothing, yet its vacuum step lies 0.26 ± 0.05 V from that of the stack with no layer, for an unknown cause. So the zero of these shifts is unsure by about that much, and those from the blank were mostly more negative than the measured ones.", "threshold_shift_of_all_cells_V": {"mean": -0.823, "standard_error": 0.069, "cells": 125, "mean_from_the_stack_with_no_layer": -0.55}, "r2SCAN": {"vacuum_step_hafnia_less_silica_eV": -0.055, "slab_gap_eV": 2.477, "highest_filled_state_shares": {"O": 0.96, "Si": 0.0, "Hf": 0.04, "Po": 0.0, "Ti": 0.0}, "lowest_empty_state_shares": {"O": 0.31, "Si": 0.01, "Hf": 0.02, "Po": 0.27, "Ti": 0.39}, "threshold_shift_V": -0.693, "largest_force_left_eV_per_angstrom": 0.297, "dopants": {"Po": {"effective_coordination_number": 3.55, "oxygen_bond_angstrom": 2.061, "share_of_its_oxygens_on_Si": 0.43, "share_of_its_oxygens_on_Hf": 0.43}, "Ti": {"effective_coordination_number": 4.31, "oxygen_bond_angstrom": 1.863, "share_of_its_oxygens_on_Si": 0.29, "share_of_its_oxygens_on_Hf": 0.53}}, "Si_O_Si_bridges": 41, "oxygens_on_one_Si": 14, "O_O_bonds": 0}, "structure_from_the_learned_potentials": {"cell_angstrom": [10.5, 10.5, 29.0], "elements": "O Si Si O Si Si O O O O O O O O Si Si O Si O O Si O Si O O O O O O O O O Si Si Si Si O Si O O O O O O O O O Si Si Si O O Si O Si Si Si O O Si O Si O O O O O O O O Si O O O O Hf O Hf Hf O O Hf O O Hf O O O O O O O O O Hf O O O O Hf Hf O Hf Hf Hf O O Hf O Hf O O Hf Hf Hf O Hf O Hf Hf O Hf O O O O O O O O O O O O Hf O O Hf O O Hf Hf O O O O Po Ti O O Po Ti O O O O O Po O Ti O O O O Ti O O Po", "tags": "001111010100100111101010100001111000001110011111100001000101111000001001212112212111211222221112121212211222212222211212111111122121111222211212111111111111111111111111", "positions_angstrom": [[3.792, 8.636, 7.559], [7.759, 6.128, 5.826], [9.732, 1.171, 9.35], [6.868, 8.3, 15.852], [10.442, 8.809, 8.823], [1.531, 10.322, 10.738], [2.529, 9.743, 5.63], [4.19, 5.014, 9.764], [0.84, 8.974, 7.434], [9.69, 7.342, 8.959], [9.82, 1.981, 7.962], [0.315, 0.647, 5.942], [0.986, 8.946, 10.069], [5.934, 2.507, 5.536], [5.158, 8.145, 8.301], [6.132, 3.343, 12.638], [7.352, 3.947, 11.696], [3.171, 1.265, 8.941], [4.812, 3.148, 11.659], [5.305, 6.587, 7.918], [1.224, 1.127, 16.102], [7.894, 6.068, 7.437], [2.139, 4.648, 13.049], [7.062, 10.428, 5.49], [6.483, 2.972, 9.5], [6.581, 5.103, 5.378], [7.075, 1.338, 7.688], [5.059, 8.904, 5.253], [7.426, 7.683, 5.417], [5.192, 8.5, 9.87], [1.645, 10.293, 12.352], [6.327, 0.367, 10.089], [7.855, 3.479, 10.211], [0.003, 4.905, 5.965], [1.467, 10.311, 6.715], [2.9, 5.617, 5.759], [6.392, 8.9, 7.558], [5.436, 4.038, 5.844], [2.388, 4.158, 11.54], [8.932, 5.746, 13.742], [8.777, 2.137, 10.255], [0.161, 3.307, 5.812], [8.515, 2.015, 5.639], [9.97, 8.148, 12.408], [8.873, 2.646, 14.327], [0.573, 1.048, 10.259], [3.008, 2.717, 9.604], [7.598, 1.663, 14.571], [6.104, 1.483, 8.939], [7.073, 1.446, 6.07], [10.377, 5.223, 7.564], [4.625, 1.343, 8.268], [3.629, 8.592, 5.924], [8.647, 4.812, 9.592], [6.535, 8.962, 5.919], [9.963, 1.967, 6.342], [4.356, 5.309, 8.183], [0.711, 2.59, 15.76], [9.2, 5.596, 5.244], [3.658, 3.758, 10.655], [3.025, 0.177, 10.16], [6.206, 9.402, 10.82], [9.414, 10.093, 8.952], [1.372, 5.433, 5.291], [4.016, 4.548, 5.172], [2.956, 5.472, 7.385], [5.168, 4.098, 7.459], [2.117, 0.875, 7.789], [0.013, 0.023, 16.228], [3.246, 7.139, 5.352], [9.157, 5.873, 8.417], [6.594, 1.902, 13.268], [4.156, 7.542, 23.828], [4.378, 9.15, 20.132], [0.659, 10.356, 23.783], [4.068, 0.589, 16.783], [4.327, 9.227, 17.397], [0.658, 3.737, 22.293], [4.159, 8.988, 22.306], [6.93, 2.121, 15.948], [5.91, 5.152, 21.811], [2.335, 4.452, 19.667], [7.735, 3.862, 20.222], [4.874, 6.498, 18.782], [4.158, 3.736, 22.295], [7.506, 5.662, 16.249], [4.973, 0.005, 14.959], [5.91, 10.401, 21.821], [0.657, 5.102, 23.768], [7.656, 10.356, 23.782], [7.66, 5.103, 23.768], [2.408, 5.15, 21.812], [0.563, 3.562, 20.19], [3.2, 3.912, 14.038], [0.525, 9.741, 18.272], [7.656, 2.298, 23.824], [8.025, 0.086, 14.776], [7.656, 7.543, 23.826], [0.666, 4.173, 13.466], [5.907, 6.398, 23.398], [5.643, 8.632, 14.218], [4.156, 2.296, 23.826], [0.658, 8.99, 22.308], [1.227, 6.107, 17.367], [8.487, 5.01, 17.844], [2.409, 2.622, 22.011], [9.408, 7.875, 22.016], [7.658, 8.989, 22.307], [9.407, 10.402, 21.826], [9.35, 2.331, 19.823], [5.907, 7.875, 22.015], [2.407, 10.403, 21.824], [9.407, 6.397, 23.398], [9.406, 1.155, 23.407], [2.408, 6.398, 23.398], [10.407, 0.885, 19.14], [9.136, 7.68, 19.665], [0.658, 2.298, 23.822], [6.14, 10.249, 19.637], [5.907, 1.151, 23.405], [4.685, 6.968, 14.614], [5.967, 5.135, 19.692], [9.245, 8.792, 17.93], [1.955, 4.316, 17.769], [7.173, 7.492, 13.411], [5.091, 1.188, 18.453], [5.877, 4.351, 13.872], [9.407, 2.623, 22.012], [4.162, 10.354, 23.78], [2.1, 0.77, 17.456], [4.159, 5.102, 23.768], [7.576, 8.924, 20.173], [0.366, 8.729, 20.047], [7.487, 1.301, 19.709], [3.592, 7.948, 18.735], [9.409, 5.15, 21.81], [5.906, 2.623, 22.012], [7.656, 3.737, 22.293], [2.408, 7.876, 22.016], [4.228, 3.971, 20.135], [6.831, 2.185, 17.898], [2.408, 1.153, 23.406], [4.264, 2.572, 16.157], [0.658, 7.542, 23.827], [1.773, 8.207, 17.657], [5.628, 9.626, 12.322], [4.518, 4.45, 15.506], [10.149, 3.814, 14.897], [6.352, 4.111, 17.997], [7.106, 10.377, 17.626], [8.466, 6.918, 11.923], [8.087, 9.505, 16.439], [9.305, 8.182, 15.315], [2.22, 6.371, 19.24], [3.602, 8.885, 13.585], [2.554, 6.092, 15.812], [2.304, 6.25, 13.016], [3.6, 0.37, 13.308], [10.028, 6.171, 18.574], [8.117, 6.751, 15.002], [7.613, 6.316, 19.201], [8.823, 2.996, 17.954], [10.077, 5.111, 16.255], [1.346, 8.304, 14.764], [2.819, 7.251, 14.411], [2.386, 0.628, 15.018], [7.606, 8.6, 10.905], [10.396, 9.401, 14.028]]}, "structure_after_r2SCAN": {"cell_angstrom": [10.5, 10.5, 29.0], "elements": "O Si Si O Si Si O O O O O O O O Si Si O Si O O Si O Si O O O O O O O O O Si Si Si Si O Si O O O O O O O O O Si Si Si O O Si O Si Si Si O O Si O Si O O O O O O O O Si O O O O Hf O Hf Hf O O Hf O O Hf O O O O O O O O O Hf O O O O Hf Hf O Hf Hf Hf O O Hf O Hf O O Hf Hf Hf O Hf O Hf Hf O Hf O O O O O O O O O O O O Hf O O Hf O O Hf Hf O O O O Po Ti O O Po Ti O O O O O Po O Ti O O O O Ti O O Po", "tags": "001111010100100111101010100001111000001110011111100001000101111000001001212112212111211222221112121212211222212222211212111111122121111222211212111111111111111111111111", "positions_angstrom": [[3.792, 8.636, 7.559], [7.759, 6.128, 5.826], [9.681, 1.189, 9.346], [6.64, 8.519, 15.803], [10.426, 8.826, 8.821], [1.473, 10.382, 10.737], [2.529, 9.743, 5.63], [4.162, 5.069, 9.758], [0.84, 8.974, 7.434], [9.684, 7.352, 8.949], [9.82, 1.981, 7.962], [0.315, 0.647, 5.942], [0.955, 8.992, 10.075], [5.934, 2.507, 5.536], [5.158, 8.145, 8.301], [5.996, 3.496, 12.591], [7.249, 4.046, 11.652], [3.16, 1.296, 8.941], [4.676, 3.236, 11.633], [5.305, 6.587, 7.918], [0.99, 1.5, 15.968], [7.894, 6.068, 7.437], [1.938, 4.874, 12.932], [7.062, 10.428, 5.49], [6.451, 2.995, 9.485], [6.581, 5.103, 5.378], [7.075, 1.338, 7.688], [5.059, 8.904, 5.253], [7.426, 7.683, 5.417], [5.139, 8.534, 9.855], [1.492, 10.44, 12.341], [6.338, 0.388, 10.065], [7.808, 3.515, 10.212], [0.003, 4.905, 5.965], [1.467, 10.311, 6.715], [2.9, 5.617, 5.759], [6.392, 8.9, 7.558], [5.436, 4.038, 5.844], [2.261, 4.319, 11.446], [8.748, 5.801, 13.794], [8.728, 2.165, 10.251], [0.161, 3.307, 5.812], [8.515, 2.015, 5.639], [9.813, 8.26, 12.48], [8.652, 2.922, 14.266], [0.535, 1.1, 10.216], [2.964, 2.768, 9.562], [7.397, 1.93, 14.555], [6.098, 1.502, 8.932], [7.073, 1.446, 6.07], [10.377, 5.223, 7.564], [4.625, 1.343, 8.268], [3.629, 8.592, 5.924], [8.617, 4.832, 9.586], [6.535, 8.962, 5.919], [9.963, 1.967, 6.342], [4.356, 5.309, 8.183], [0.47, 2.967, 15.651], [9.2, 5.596, 5.244], [3.543, 3.842, 10.623], [2.986, 0.247, 10.192], [6.159, 9.435, 10.797], [9.383, 10.104, 8.946], [1.372, 5.433, 5.291], [4.016, 4.548, 5.172], [2.956, 5.472, 7.385], [5.168, 4.098, 7.459], [2.117, 0.875, 7.789], [-0.195, 0.363, 16.06], [3.246, 7.139, 5.352], [9.157, 5.873, 8.417], [6.415, 2.058, 13.226], [3.726, 8.018, 23.684], [3.954, 9.567, 20.012], [0.228, 10.832, 23.64], [3.804, 0.904, 16.686], [4.05, 9.561, 17.328], [0.228, 4.213, 22.15], [3.728, 9.464, 22.162], [6.654, 2.467, 15.861], [5.48, 5.628, 21.668], [1.909, 4.809, 19.547], [7.353, 4.305, 20.003], [4.554, 6.921, 18.626], [3.727, 4.212, 22.152], [7.219, 5.955, 16.305], [4.742, 0.201, 14.882], [5.48, 10.878, 21.678], [0.227, 5.578, 23.625], [7.226, 10.832, 23.639], [7.23, 5.579, 23.625], [1.978, 5.626, 21.669], [0.103, 3.981, 20.052], [3.007, 4.199, 13.941], [0.222, 10.118, 18.174], [7.225, 2.774, 23.68], [7.823, 0.362, 14.786], [7.225, 8.019, 23.683], [0.448, 4.419, 13.313], [5.477, 6.874, 23.255], [5.47, 8.781, 14.137], [3.726, 2.772, 23.683], [0.228, 9.466, 22.165], [0.904, 6.485, 17.22], [8.19, 5.35, 17.959], [1.978, 3.098, 21.867], [8.978, 8.351, 21.873], [7.228, 9.465, 22.164], [8.976, 10.878, 21.683], [8.993, 2.606, 19.757], [5.477, 8.351, 21.872], [1.977, 10.879, 21.68], [8.977, 6.873, 23.255], [8.976, 1.631, 23.264], [1.977, 6.874, 23.255], [10.148, 1.291, 19.002], [8.756, 8.086, 19.602], [0.228, 2.774, 23.679], [5.718, 10.632, 19.531], [5.477, 1.627, 23.262], [4.474, 7.121, 14.446], [5.544, 5.52, 19.547], [8.908, 9.224, 17.86], [1.544, 4.672, 17.651], [7.098, 7.622, 13.455], [4.743, 1.576, 18.36], [5.715, 4.542, 13.78], [8.977, 3.099, 21.869], [3.732, 10.83, 23.636], [1.848, 1.125, 17.324], [3.729, 5.578, 23.625], [7.18, 9.336, 20.035], [0.007, 9.139, 19.935], [7.124, 1.66, 19.607], [3.228, 8.318, 18.641], [8.978, 5.626, 21.667], [5.476, 3.099, 21.868], [7.226, 4.213, 22.15], [1.978, 8.352, 21.872], [3.817, 4.395, 20.0], [6.504, 2.574, 17.818], [1.977, 1.629, 23.262], [4.021, 2.834, 15.991], [0.228, 8.018, 23.684], [1.443, 8.593, 17.538], [5.582, 9.701, 12.274], [4.347, 4.709, 15.385], [9.87, 4.196, 14.758], [5.88, 4.449, 17.863], [6.709, 10.736, 17.489], [8.359, 7.021, 11.979], [7.754, 9.795, 16.424], [9.14, 8.442, 15.346], [1.881, 6.72, 19.083], [3.439, 9.097, 13.468], [2.346, 6.398, 15.735], [2.058, 6.485, 12.886], [3.406, 0.566, 13.295], [9.696, 6.604, 18.47], [8.053, 6.907, 15.086], [7.25, 6.728, 19.137], [8.48, 3.323, 17.897], [9.761, 5.528, 16.127], [1.194, 8.606, 14.728], [2.604, 7.482, 14.288], [2.146, 0.967, 14.873], [7.536, 8.593, 10.855], [10.182, 9.631, 14.048]]}, "run_times": ["melt and quench of 2 cells with the learned potential PET-MAD, 64 runs (168 atoms): 2,137 to 4,847 s each on 4 vCPUs (AMD EPYC, Intel Xeon).", "r²SCAN relaxation, 127 runs (168 atoms): 443 to 2,405 s each on 16 vCPUs (AMD EPYC, Intel Xeon).", "HSE06 single point, 4 runs (168 atoms): 873 to 1,854 s each on 16 vCPUs (AMD EPYC, Intel Xeon)."]}